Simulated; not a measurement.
{"material": "AlN with Mg on 25% of the cation sites and Hf on 25% of the cation sites, with the dopants filling whole columns along c, stress-free", "series": ["AlN with 12 Mg on cation sites and 12 Hf on cation sites, in a cell of 48 formula units, stress-free: the dopants' arrangement changes", "AlN with n Mg on cation sites and n Hf on cation sites, in a cell of 48 formula units, with the dopants filling whole columns along c, stress-free: the number n changes"], "method": "Plane-wave PAW DFT in our DFT code, with static nuclei, in a neutral periodic cell of 48 formula units, Al24Mg12Hf12N48. Structures were searched with the learned potential PET-MAD, which also proposed the steps, and relaxed on r²SCAN+rVV10's forces at the k-point (¼, ¼, ¼). Values in r²SCAN, PBEsol and LDA are each relaxed again in that functional, on its own lattice, and HSE06's are single points on the r²SCAN+rVV10 structures. Energies, gaps and charges are taken on four k-points that include Γ, after a search for lower electronic states, which also tries spin in the main method, and in the others if the gap is narrow. A gap is between the last filled and the first empty level there, a defect's included. The smooth cutoff is centred at 570 eV, or 510 eV in HSE06. The cell's size and c/a are free, and it keeps its hexagonal or cubic shape. Coordinations are Hoppe's effective ones, with their weighted bond lengths. The layered structure is the wurtzite's own cell, relaxed with each column's mean buckling held at zero, so it needn't be a minimum. Rock salt and zinc blende have a quasi-random arrangement of their own. Two cells' levels are lined up by the mean electrostatic potential at their N atoms. There is no vibrational, surface or interface energy.", "known_errors": ["The checks against measurements give mean differences, for r²SCAN+rVV10 unless another method is named. Our marks were set beforehand. A value's is in brackets, and changes between compositions or stresses have to be within 50% of their size, with 80% going the right way.", "The lattice constant a, against AlScN and GaScN films: 0.8% off on 13 values (mark 1%); the changes are 31% off; 9 of 9 go the right way. This met our marks.", "The ratio c/a, against AlScN, AlBN, GaScN and ZnMgO films: 0.9% off on 20 values (mark 1.5%); the changes are 33% off; 12 of 12 go the right way. This met our marks.", "The HSE06 gap, against AlScN, AlBN, AlYN and ZnMgO films: 12% off on 13 values (mark 10%); the changes are 39% off; 7 of 8 go the right way. This missed our marks.", "The dopant's share past which rock salt is lower than wurtzite, against where it first appears in films: 33% off on 4 values (mark 25%). This missed our marks. It's 49% against 35 to 40% in AlScN, 37% against 58% in ZnMgO, and 19% against 30% in AlCrN.", "Other dopants weren't checked, nor the effects of vacancies or strain.", "VASP's r²SCAN+rVV10 differs by 1% on 7 energies (of 339 meV per formula unit on average).", "In undoped crystals, on 33 energies (of 350 meV per formula unit on average), the differences from the RPA are 3% for r²SCAN+rVV10, 5% for r²SCAN, 9% for PBEsol, 6% for LDA and 4% for HSE06.", "A doped cell's stress-free phases are searched twice, the second time harder. So a lower form may remain.", "Another quasi-random arrangement of the dopants changed 36 energies between phases by 5% on average, and 27 meV per formula unit at most."], "energy_over_the_wurtzite_phase_meV_per_formula_unit": {"layered hexagonal (held flat)": {"r²SCAN+rVV10": 51.7, "r²SCAN": 60.2, "PBEsol": 30.1, "LDA": 24.5, "HSE06": 54.0, "methods_agree_on_the_sign": "yes"}, "rock salt": {"r²SCAN+rVV10": 90.3, "r²SCAN": 135.1, "PBEsol": 31.0, "LDA": 14.1, "HSE06": 105.7, "methods_agree_on_the_sign": "yes"}, "zinc blende": {"r²SCAN+rVV10": 171.7, "r²SCAN": 168.6, "PBEsol": 161.9, "LDA": 168.6, "HSE06": 179.6, "methods_agree_on_the_sign": "yes"}}, "lowest_of_these": {"r²SCAN+rVV10": "wurtzite", "r²SCAN": "wurtzite", "PBEsol": "wurtzite", "LDA": "wurtzite", "HSE06": "wurtzite"}, "changes": {"from": "AlN with Mg on 25% of the cation sites and Hf on 25% of the cation sites, stress-free", "the wurtzite phase's own energy, in meV per formula unit": {"r²SCAN+rVV10": -78.1, "r²SCAN": -77.1, "PBEsol": -74.3, "LDA": -76.9, "HSE06": -80.0, "methods_agree_on_the_sign": "yes"}, "the layered hexagonal (held flat) phase's energy over the wurtzite phase's, in meV per formula unit": {"r²SCAN+rVV10": 22.5, "r²SCAN": 21.1, "PBEsol": 24.7, "LDA": 27.0, "HSE06": 23.1, "methods_agree_on_the_sign": "yes"}, "the rock salt phase's energy over the wurtzite phase's, in meV per formula unit": {"r²SCAN+rVV10": 78.2, "r²SCAN": 77.1, "PBEsol": 74.3, "LDA": 76.9, "HSE06": 80.0, "methods_agree_on_the_sign": "yes"}, "the zinc blende phase's energy over the wurtzite phase's, in meV per formula unit": {"r²SCAN+rVV10": 78.2, "r²SCAN": 77.1, "PBEsol": 74.3, "LDA": 76.9, "HSE06": 80.0, "methods_agree_on_the_sign": "yes"}, "the wurtzite phase's gap, in eV": {"r²SCAN+rVV10": 0.83, "r²SCAN": 0.83, "PBEsol": 0.72, "LDA": 0.74, "HSE06": 0.84, "methods_agree_on_the_sign": "yes"}, "the wurtzite phase's last filled and first empty levels, in eV": {"HSE06": [-0.58, 0.26]}}, "phases": {"wurtzite": {"search": "PET-MAD relaxed 51 starts, of which 51 kept this phase, and r²SCAN+rVV10 refined 2.", "r²SCAN+rVV10": {"a_A": 3.323, "c_A": 4.953, "c_over_a": 1.491, "mean_u": 0.4068, "least_and_most_buckling_of_a_column_A": [0.29, 0.6], "volume_per_cation_site_A3": 23.68, "by_element": {"Al": {"coordination": 4.0, "bond_A": 1.902, "bader_charge_e": 2.5}, "Mg": {"coordination": 3.9, "bond_A": 2.081, "bader_charge_e": 1.7}, "Hf": {"coordination": 4.2, "bond_A": 2.075, "bader_charge_e": 2.34}, "N": {"coordination": 3.8, "bond_A": 1.972, "bader_charge_e": -2.26}}}, "r²SCAN": {"a_A": 3.326, "c_A": 4.973}, "PBEsol": {"a_A": 3.333, "c_A": 4.934}, "LDA": {"a_A": 3.308, "c_A": 4.882}, "gap_eV": {"r²SCAN+rVV10": 3.17, "r²SCAN": 3.19, "PBEsol": 2.66, "LDA": 2.62, "HSE06": 3.92}}, "layered hexagonal (held flat)": {"r²SCAN+rVV10": {"a_A": 3.451, "c_A": 4.403, "c_over_a": 1.276, "mean_u": 0.5, "least_and_most_buckling_of_a_column_A": [0.0, 0.0], "volume_per_cation_site_A3": 22.71, "by_element": {"Al": {"coordination": 4.2, "bond_A": 1.957, "bader_charge_e": 2.51}, "Mg": {"coordination": 4.8, "bond_A": 2.122, "bader_charge_e": 1.71}, "Hf": {"coordination": 4.8, "bond_A": 2.092, "bader_charge_e": 2.35}, "N": {"coordination": 4.4, "bond_A": 2.025, "bader_charge_e": -2.27}}}, "r²SCAN": {"a_A": 3.456, "c_A": 4.413}, "PBEsol": {"a_A": 3.46, "c_A": 4.394}, "LDA": {"a_A": 3.432, "c_A": 4.352}, "gap_eV": {"r²SCAN+rVV10": 2.26, "r²SCAN": 2.28, "PBEsol": 1.83, "LDA": 1.78, "HSE06": 2.97}, "last_filled_and_first_empty_levels'_shifts_from_the_wurtzite_phase_eV": {"HSE06": [0.77, -0.18]}}, "rock salt": {"search": "PET-MAD relaxed 51 starts, of which 51 kept this phase, and r²SCAN+rVV10 refined 2.", "r²SCAN+rVV10": {"a_A": 4.272, "volume_per_cation_site_A3": 19.49, "by_element": {"Al": {"coordination": 5.7, "bond_A": 2.075, "bader_charge_e": 2.52}, "Hf": {"coordination": 5.8, "bond_A": 2.155, "bader_charge_e": 2.39}, "Mg": {"coordination": 5.8, "bond_A": 2.182, "bader_charge_e": 1.71}, "N": {"coordination": 5.7, "bond_A": 2.119, "bader_charge_e": -2.29}}}, "r²SCAN": {"a_A": 4.279}, "PBEsol": {"a_A": 4.274}, "LDA": {"a_A": 4.238}, "gap_eV": {"r²SCAN+rVV10": 1.92, "r²SCAN": 1.96, "PBEsol": 1.45, "LDA": 1.39, "HSE06": 2.6}, "last_filled_and_first_empty_levels'_shifts_from_the_wurtzite_phase_eV": {"HSE06": [0.5, -0.82]}}, "zinc blende": {"search": "PET-MAD relaxed 51 starts, of which 51 kept this phase, and r²SCAN+rVV10 refined 2.", "r²SCAN+rVV10": {"a_A": 4.588, "volume_per_cation_site_A3": 24.14, "by_element": {"Al": {"coordination": 3.9, "bond_A": 1.91, "bader_charge_e": 2.48}, "Hf": {"coordination": 4.0, "bond_A": 2.041, "bader_charge_e": 2.28}, "Mg": {"coordination": 3.9, "bond_A": 2.077, "bader_charge_e": 1.69}, "N": {"coordination": 3.8, "bond_A": 1.972, "bader_charge_e": -2.23}}}, "r²SCAN": {"a_A": 4.596}, "PBEsol": {"a_A": 4.594}, "LDA": {"a_A": 4.555}, "gap_eV": {"r²SCAN+rVV10": 1.83, "r²SCAN": 1.87, "PBEsol": 1.48, "LDA": 1.46, "HSE06": 2.49}, "last_filled_and_first_empty_levels'_shifts_from_the_wurtzite_phase_eV": {"HSE06": [0.35, -1.08]}}}, "r²SCAN+rVV10_structure_of_the_wurtzite_phase": {"cell_A": [[9.968, 0.0, 0.0], [0.0, 11.51, 0.0], [0.0, 0.0, 9.907]], "fractional_positions": {"Al": "0.9934 0.0040 0.0032; 0.1493 0.2476 0.0049; 0.9926 0.1640 0.2521; 0.0034 0.0099 0.5061; 0.1562 0.2452 0.5037; 0.9970 0.1580 0.7565; 0.9941 0.5002 0.0091; 0.9986 0.6637 0.2470; 0.1559 0.9211 0.2539; 0.9958 0.4940 0.4998; 0.9988 0.6733 0.7603; 0.1560 0.9185 0.7554; 0.5106 0.7531 0.0061; 0.5043 0.9167 0.2537; 0.5003 0.7518 0.5024; 0.5039 0.9162 0.7552; 0.8336 0.2440 0.0057; 0.6793 0.1620 0.2467; 0.8414 0.2488 0.5015; 0.6728 0.1595 0.7600; 0.6751 0.5023 0.0088; 0.8412 0.9228 0.2478; 0.6698 0.4983 0.4999; 0.8413 0.9208 0.7619", "Mg": "0.1554 0.4157 0.2623; 0.1496 0.7537 0.0019; 0.5103 0.2435 0.9951; 0.3289 0.9989 0.5148; 0.3304 0.1657 0.7563; 0.5061 0.4089 0.7621; 0.3379 0.5043 0.5114; 0.3311 0.6831 0.7629; 0.6761 0.9989 0.0038; 0.8407 0.4121 0.2516; 0.8392 0.7516 0.0113; 0.6707 0.6703 0.2475", "Hf": "0.1583 0.4128 0.7307; 0.1670 0.7536 0.4927; 0.3303 0.9923 0.9772; 0.3243 0.1620 0.2317; 0.5072 0.4170 0.2306; 0.5009 0.2511 0.4947; 0.3286 0.5000 0.9774; 0.3342 0.6746 0.2277; 0.6704 0.0013 0.4908; 0.8310 0.4101 0.7434; 0.8380 0.7503 0.4758; 0.6687 0.6722 0.7448", "N": "0.0003 0.0041 0.1969; 0.1466 0.2448 0.1961; 0.9974 0.1671 0.4452; 0.1564 0.4098 0.4816; 0.9987 0.0014 0.6961; 0.1511 0.2364 0.6946; 0.9952 0.1656 0.9467; 0.1449 0.4056 0.9444; 0.9998 0.5113 0.1957; 0.1532 0.7593 0.2209; 0.0039 0.6499 0.4439; 0.1528 0.9261 0.4453; 0.9903 0.5160 0.6924; 0.1519 0.7591 0.6997; 0.9965 0.6514 0.9438; 0.1473 0.9237 0.9454; 0.3305 0.9840 0.1978; 0.5126 0.2373 0.2167; 0.3194 0.1725 0.4450; 0.5116 0.4227 0.4458; 0.3316 0.9864 0.7304; 0.5143 0.2381 0.6987; 0.3188 0.1710 0.9784; 0.5118 0.4215 0.9773; 0.3273 0.4982 0.1931; 0.5077 0.7643 0.1952; 0.3448 0.6750 0.4441; 0.5009 0.9089 0.4454; 0.3321 0.5018 0.7376; 0.5023 0.7623 0.6917; 0.3415 0.6779 0.9811; 0.5096 0.9054 0.9439; 0.6698 0.9986 0.2238; 0.8352 0.2370 0.1954; 0.6817 0.1742 0.4422; 0.8332 0.4127 0.4710; 0.6705 0.9967 0.7009; 0.8359 0.2334 0.6930; 0.6824 0.1684 0.9443; 0.8325 0.4133 0.9524; 0.6750 0.5028 0.1967; 0.8465 0.7603 0.2334; 0.6606 0.6624 0.4686; 0.8495 0.9285 0.4450; 0.6656 0.4999 0.6926; 0.8451 0.7615 0.6932; 0.6610 0.6616 0.9514; 0.8470 0.9195 0.9475"}}, "run_times": ["one phase's search with PET-MAD, and its r²SCAN+rVV10 relaxations in our DFT code, 6 runs (96 atoms): 131 to 252 s each on 8 vCPUs (AMD EPYC, Intel Xeon).", "one route's r²SCAN+rVV10 relaxations and elastic bands in our DFT code, with starts and steps from PET-MAD (96 atoms): 839 s on 8 vCPUs (AMD EPYC 9755).", "r²SCAN+rVV10 single points in our DFT code, with a search for lower electronic states and Bader charges (96 atoms): 1,555 s on 8 vCPUs (AMD EPYC 9755).", "the phases, bands and saddle relaxed again in r²SCAN, in our DFT code, with steps from PET-MAD (96 atoms): 615 s on 8 vCPUs (AMD EPYC 9755).", "r²SCAN single points in our DFT code, with a search for lower electronic states (96 atoms): 479 s on 8 vCPUs (AMD EPYC 9755).", "the phases, bands and saddle relaxed again in PBEsol, in our DFT code, with steps from PET-MAD (96 atoms): 542 s on 8 vCPUs (AMD EPYC 9755).", "PBEsol single points in our DFT code, with a search for lower electronic states (96 atoms): 95 s on 8 vCPUs (AMD EPYC 9755).", "the phases, bands and saddle relaxed again in LDA, in our DFT code, with steps from PET-MAD (96 atoms): 443 s on 8 vCPUs (AMD EPYC 9755).", "LDA single points in our DFT code, with a search for lower electronic states (96 atoms): 109 s on 8 vCPUs (AMD EPYC 9755).", "HSE06 single points in our DFT code, with a search for lower electronic states (96 atoms): 46 s on one H100."]}